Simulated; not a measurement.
{"formula": "RbLiCd3O4", "space_group": "Cm", "property": "spin–orbit splittings at the band edges", "method": {"name": "r²SCAN with spin–orbit coupling", "program": "dft", "known_error": "In our tests on 11 semiconductors with no atom heavier than tellurium, r²SCAN's split-off energies were typically 5% under the measured ones (in Carrier and Wei, arXiv:cond-mat/0403409), while its gaps are usually too narrow, and its spin splittings have had only one test against measurement (Sakano et al., arXiv:1205.3005)."}, "notes": ["The bands, and so the gap, were made self-consistent with spin–orbit coupling, with no atom moved.", "The remaining notes are on the crystal's structure and ground state.", "The gap of an oxide of Zn, Cd, In or tetravalent Sn in r²SCAN is often half the real one."], "caution": "Some of these results are doubtful; see the notes after them.", "structure": {"cell": {"a": 11.984, "b": 3.688, "c": 8.638, "beta": 133.1}, "sites": [["Rb", "2a", 0, 0, 0], ["Li", "2a", 0.2121, 0, 0.6293], ["Cd", "2a", 0.3856, 0, 0.2429], ["Cd", "2a", 0.6383, 0, 0.8055], ["Cd", "2a", 0.7942, 0, 0.4714], ["O", "2a", 0.2726, 0, 0.9043], ["O", "2a", 0.4016, 0, 0.6608], ["O", "2a", 0.6278, 0, 0.5107], ["O", "2a", 0.7551, 0, 0.1882]], "relaxed_in": "r²SCAN", "starting_structure": "a calculated one, made by putting other elements into a structure from the Materials Project or the Crystallography Open Database and relaxing it with the learned potential PET-OMat"}, "values": {"r²SCAN_gap_without_the_coupling_eV": 1.21, "r²SCAN_gap_with_the_coupling_eV": 1.21, "valence_top_at": "Γ", "conduction_bottom_at": "Γ", "valence_spin_splitting_meV": 0, "valence_spin_splitting_coefficient_α_eV_Å": 0.18, "conduction_spin_splitting_meV": 0, "conduction_spin_splitting_coefficient_α_eV_Å": "under 0.05"}, "ground_state": {"method": "r²SCAN", "program": "dft", "energy_above_hull_meV_per_atom": 3, "magnetic_order": "none"}, "notes_on_the_results": {"notes": ["r²SCAN's gap with the coupling, 1.21 eV, is well under HSE06's with spin–orbit coupling, 2.10, which can make the spin splittings many times too large.", "Without the coupling, neither edge is a threefold level that lies clear of the other bands, so no split-off energy is given.", "Spins at the valence edge: the band's two branches lie within 1 meV of each other. Near Γ they part by 2αk, with a linear coefficient α of 0.18 eV Å along [0 1 0] and next to nothing across it. The spins keep mostly to one axis, along [2 0 −3]. Their component along it makes up 99% of their squared length, with each direction of k weighted by its splitting squared. Rashba's pattern makes up 55% of the spins' squared length, with the same weights.", "Spins at the conduction edge: the band's two branches lie within 1 meV of each other. Near Γ they have no splitting that is linear in k, or one with a coefficient under 0.05 eV Å. The fit gives about 0.015, which is too small to be resolved here."]}, "run_times": {"this_property": ["r²SCAN+SOC single point with band energies (9 atoms, 72 k-points, with a search for the band edges over many further k-points): 23 s on 16 vCPUs (Intel Xeon)."]}}